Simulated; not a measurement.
{"step": "CH2NH2* → CH2NH* + H*", "face": "RuAl(100)", "about": "Part of a network of reactions for the thermal atomic layer deposition of RuAl on itself. The slab was cut from the crystal at rev-vdW-DF2's lattice (a = 2.993 Å), and is 8.8 Å thick, with its lowest 57% of atoms held and Al outermost. In rev-vdW-DF2 it had the lowest surface energy of 8 endings of 5 low-index faces that aren't polar, each in its smallest cell, at chemical potentials midway between those of the film's equilibria with its two neighbouring solids. In rev-vdW-DF2's tests of this slab with Cl, CO and an adatom, a finer k-mesh than the energies' moved an energy of adsorption by up to 0.02 eV (0.9%), a wider cell (where the site was the same) by 0.02 eV (0.9%), and more held layers by 0.02 eV (1.2%), where the percentages are of those energies' mean size.", "method": "Plane-wave PAW DFT in our DFT code. rev-vdW-DF2 made the structures and vibrations, from starts that learned potentials proposed, and r²SCAN+rVV10, optB88-vdW and RPBE are single points on those structures. optB88-vdW is close kin to rev-vdW-DF2, so their agreement shows little, and RPBE has no dispersion, so it binds large fragments too weakly. A star marks what is adsorbed. Each fragment is alone in its cell on a clean face, where a film that grows is crowded and rough. Energies are electronic, with no zero-point energy unless they say so. The slab is Al48Ru36, with its lowest 48 atoms held, in a cell of 1.07 nm² by 25 Å, with a dipole correction. Its k-mesh is 2×2 shifted for structures and 3×3 for energies, which are extrapolated from a Gaussian smearing of 0.2 eV. Each energy had a search for lower electronic states. rev-vdW-DF2's also tested for a magnet, and the other methods have spin only where it found one. Wavenumbers are with the slab held still, so by the reduced mass the stretch of a bond to one of its atoms is too low, by up to about half where that atom is much the lighter. Reactants and products are each at their lowest found, and apart, from runs that aren't among those timed here. Atoms count as bonded within 1.22 times the sum of their covalent radii plus 0.1 Å, and hollows of different stacking aren't told apart.", "search": "The learned potential PET-MAD began 18 scans and 40 guesses with the bonds half made, and refined the lowest, which it also tried at 24 other places. Another learned potential climbed from 32 copies of the lowest tops. DFT tried 1 of the lowest paths, and a lower one may exist. Moves between sites and conformers are taken to be faster than the step. One calculator jumped between all these structures, which is the likely cause of any warning on its trajectory's energy.", "known_errors": ["Against 15 barriers of small molecules on Ru, Rh, Ir and NiAl, derived from measurements (three are those of functionals that match molecular beams, one of them RPBE), the mean absolute error was 0.41 eV (46% of the mean size) in rev-vdW-DF2, 0.50 (55%) in r²SCAN+rVV10, 0.35 (39%) in optB88-vdW and 0.16 (18%) in RPBE. On average rev-vdW-DF2 put the 7 from the gas 0.56 eV (77%) too low, the 5 splittings on the surface 0.29 eV (31%) too low and the 3 recombinations 0.28 eV (22%) too high. In rev-vdW-DF2, 29 differences between them of over 0.2 eV (0.87 on average) were 58% off, and 86% had the right sign. So rev-vdW-DF2 missed our pass mark (0.2 eV and 25%, with differences under 50% off and 85% right in sign). RPBE met it. Trends between faces are barely tested. No measured case had a halogen, a precursor or a large ligand, or was on Mo or a silicide.", "A random 162 steps were searched again on PET-MAD alone, about three times as hard and from another seed. In rev-vdW-DF2 its top was over 0.1 eV lower (about 14% of a typical barrier) in 24, and that much higher in 11. Only 10 of the lower ones were converged saddles that lead to the products, and those were at most 0.5 eV lower.", "As a test of the program alone, VASP made r²SCAN+rVV10 single points on the same structures for 1099 steps of smaller fragments without spin. Its barriers differed from our DFT code's by a mean 0.004 eV (0.6% of their mean size), and by at most 0.03."], "outcome": "The top is a saddle that was converged on DFT's forces, with a negative curvature along its mode. DFT relaxations from its two sides gave the structures before and after it. Those could stop at 0.05 eV/Å, so either may be a shelf and no true minimum.", "top_above_the_reactants_eV": {"rev-vdW-DF2": 1.03, "r²SCAN+rVV10": 1.1, "optB88-vdW": 1.07, "RPBE": 1.13, "range": "0.10 eV, 9% of their mean size (0.07 eV without RPBE)"}, "reaction_energy_eV": {"rev-vdW-DF2": 0.32, "r²SCAN+rVV10": 0.58, "optB88-vdW": 0.21, "RPBE": 0.35, "range": "0.37 eV, 101% of their mean size (0.37 eV without RPBE)", "signs": "agree"}, "rates": {"about": "By transition-state theory, at kT/h over the highest in free energy of the top and the two sides, with no tunnelling, diffusion or count of equivalent paths. Where two fragments meet, a constant is per site, and is to be multiplied by both coverages. The adsorbate's atoms vibrate harmonically on a rigid slab, with imaginary modes and those under 50 cm⁻¹ raised to that, which understates the entropy of what is loosely bound.", "°C": [200, 300, 400], "forward": {"rev-vdW-DF2_zero_point_change_to_the_top_eV": -0.22, "rev-vdW-DF2_prefactor_over_the_top_at_300_°C_per_s": "4.0e+12", "log10_rate_constant_per_s": {"rev-vdW-DF2": [3.9, 5.5, 6.6], "r²SCAN+rVV10": [3.2, 4.9, 6.1], "optB88-vdW": [3.5, 5.1, 6.3], "RPBE": [2.8, 4.6, 5.8], "range": [1.1, 0.9, 0.8], "range_without_RPBE": [0.7, 0.6, 0.5]}}, "backward": {"rev-vdW-DF2_zero_point_change_to_the_top_eV": -0.03, "rev-vdW-DF2_prefactor_over_the_top_at_300_°C_per_s": "8.0e+12", "log10_rate_constant_per_s": {"rev-vdW-DF2": [5.7, 7.0, 7.9], "r²SCAN+rVV10": [7.7, 8.6, 9.3], "optB88-vdW": [4.1, 5.6, 6.7], "RPBE": [4.9, 6.3, 7.3], "range": [3.6, 3.0, 2.6], "range_without_RPBE": [3.6, 3.0, 2.6]}}}, "in_rev-vdW-DF2": {"apart": {"CH2NH2*": "C to 1 Al; N to 1 Al", "CH2NH*": "C to 1 Al; N to 2 Al", "H*": "H to 1 Al"}, "along_the_path": {"before": {"eV_against_the_top_on_the_structures_mesh": -1.02, "parting_N4–H5_Å": 1.03, "bonded": "C to 1 Al; N to 1 Al"}, "top": {"eV_against_the_top_on_the_structures_mesh": 0.0, "parting_N4–H5_Å": 1.47, "bonded": "C to 1 Al; N to 1 Al; H to 1 Al and 1 Ru"}, "after": {"eV_against_the_top_on_the_structures_mesh": -0.55, "parting_N4–H5_Å": 2.47, "bonded": "C to 1 Al; N to 1 Al; H to 1 Ru"}}, "at_the_top": {"bonds_to_the_slab_Å": {"C1–Al(s)": [2.05], "N4–Al(s)": [1.93], "H5–Al(s)": [1.97], "H5–Ru(s)": [1.99]}, "own_bonds_Å": {"C1–H2": 1.11, "C1–H3": 1.1, "C1–N4": 1.48, "N4–H6": 1.03}, "bader_charge_e": -1.37, "bader_charges_e": {"C1": -0.3, "H2": -0.03, "H3": -0.03, "N4": -1.28, "H5": -0.05, "H6": 0.33}, "work_function_eV": {"clean": 3.36, "with_it": 3.45}, "d_band_centre_of_the_bonded_atoms_when_clean_eV": -1.24, "largest_move_of_a_slab_atom_Å": 0.25, "wavenumbers_cm-1": "1254i 146 232 274 438 472 564 631 943 1033 1056 1083 1147 1235 1412 2876 2920 3328", "structure_Å": "C1 0.00 0.00 2.13; H2 0.84 -0.56 2.58; H3 -0.84 -0.03 2.84; N4 0.38 1.40 1.84; H5 -0.61 1.66 0.77; H6 0.34 2.03 2.64; Al(s) -0.42 -0.69 0.24; Al(s) 1.27 1.80 0.18; Ru(s) -0.87 1.42 -1.18"}}, "run_times": ["a search for a fragment's poses with the learned potential PET-MAD (90 atoms): 167 s on 16 vCPUs (AMD EPYC).", "a search for a step's saddles with the learned potential PET-MAD (90 atoms): 612 s on 16 vCPUs (AMD EPYC).", "rev-vdW-DF2 search for a saddle and its ends in our DFT code, with the learned potential PET-MAD choosing the steps (90 atoms): 269 s on 16 vCPUs (AMD EPYC).", "rev-vdW-DF2 relaxation of a slab in our DFT code (84 atoms): 28 s on 16 vCPUs (AMD EPYC).", "rev-vdW-DF2 single point on a slab in our DFT code, with a search for lower electronic states, 3 runs (84 to 90 atoms): 19 to 254 s each on 16 vCPUs (AMD EPYC).", "r²SCAN+rVV10 single point on a slab in our DFT code, with a search for lower electronic states, 2 runs (84 to 90 atoms): 89 to 139 s each on 16 vCPUs (AMD EPYC, Intel Xeon).", "optB88-vdW single point on a slab in our DFT code, with a search for lower electronic states, 2 runs (84 to 90 atoms): 35 to 42 s each on 16 vCPUs (AMD EPYC).", "RPBE single point on a slab in our DFT code, with a search for lower electronic states, 2 runs (84 to 90 atoms): 21 to 25 s each on 16 vCPUs (AMD EPYC).", "searches for saddles and their ends with a learned potential, and not DFT (90 atoms): 12 s on one shared H100.", "rev-vdW-DF2 force constants of an adsorbate by finite differences in our DFT code (90 atoms): 347 s on 16 vCPUs (AMD EPYC)."]}